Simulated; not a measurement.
{"formula": "CaRhGa", "space_group": "Pnma", "property": "relaxed structure and formation energy", "method": {"name": "r²SCAN", "program": "dft", "known_error": "On alloys and other crystals with few anions or none in our tests, it missed measured formation enthalpies by 0.05 eV per atom and volumes by 1.5% on average. Its competing phases and elements may have used any of our builds. Put on one zero, their energies agreed within 0.13 meV per atom in nine of ten, but about one magnetic run in fifty ended in another state."}, "notes": ["A learned potential took the relaxation's first steps, and DFT finished it. No distortion of lower symmetry was looked for, except any that an order of spins or orbitals brings, so the crystal may be unstable against one.", "The hull is built from a list of measured and predicted phases of these elements, in the same method. Most of those were relaxed by a learned potential and then loosely by DFT, which in a few left the potential's cell as it was.", "In our tests the cohesive energies of 22 transition metals missed by 0.4 eV per atom on average, and a compound carries its elements' errors in proportion.", "The states at the Fermi level are averaged over about 0.1 eV.", "The formation energy is relative to fcc Ca, fcc Rh and α-Ga."], "values": {"formation_energy_eV_per_atom": -0.73, "energy_above_hull_meV_per_atom": 34, "cohesive_energy_eV_per_atom": 4.18, "band_gap_eV": 0.0, "states_at_fermi_level_per_eV_per_atom": 0.41, "unenhanced_sommerfeld_coefficient_mJ_per_K2_per_mol_of_atoms": 0.96, "density_g_per_cm3": 6.12, "volume_Å3_per_atom": 19.25, "magnetic_order": "none", "dimensions_of_bonding": 3, "is_polar": false, "nearest_neighbours_Å": {"Rh–Ga": 2.53, "Ca–Rh": 2.98}, "neighbours": {"Ca": "6 Rh (4 at 2.98 to 3.05 and 2 at 3.53 Å), 6 Ga (2 at 3.05, 3 at 3.17 and 1 at 3.22 Å) and 2 Ca at 3.48 Å", "Rh": "4 Ga (1 at 2.53, 2 at 2.55 and 1 at 2.57 Å), 6 Ca (4 at 2.98 to 3.05 and 2 at 3.53 Å) and 2 Rh at 3.35 Å", "Ga": "4 Rh (1 at 2.53, 2 at 2.55 and 1 at 2.57 Å) and 6 Ca (2 at 3.05, 3 at 3.17 and 1 at 3.22 Å)"}, "shortest_distances_of_other_pairs_Å": {"Ga–Ga": 3.82}, "lowest_mixture_of_other_formulas": [{"formula": "Ca3Rh2Ga2", "space_group": "Pbcm", "share_of_atoms": 0.583, "formation_energy_eV_per_atom": -0.666, "structure_is_from": "Alexandria"}, {"formula": "CaRh2Ga2", "space_group": "I4/mmm", "share_of_atoms": 0.417, "formation_energy_eV_per_atom": -0.777, "structure_is_from": "OQMD"}], "energy_above_that_mixture_meV_per_atom": -18}, "structure": {"cell": {"a": 7.336, "b": 4.421, "c": 7.122}, "sites": [["Ca", "4c", 0.0142, 0.25, 0.1882], ["Rh", "4c", 0.3437, 0.25, 0.9263], ["Ga", "4c", 0.1877, 0.25, 0.603]], "relaxed_in": "r²SCAN", "before_relaxation": {"source": "a calculated one from the Open Quantum Materials Database", "space_group": "Pnma", "cell": {"a": 7.341, "b": 4.459, "c": 7.224}, "sites": [["Ca", "4c", 0.0124, 0.25, 0.1891], ["Rh", "4c", 0.3393, 0.25, 0.9251], ["Ga", "4c", 0.1879, 0.25, 0.6014]]}}, "notes_on_the_results": {"notes": ["The crystal lies 34 meV per atom above another structure of this formula, one from Alexandria in space group P4/nmm. That structure has a formation energy of −0.764 eV per atom and 21.1 Å³ per atom, and is listed with 6 atoms in its primitive cell. On its own mesh of k-points, that structure's gap is zero in r²SCAN.", "The relaxed crystal is itself among the listed phases, one built by analogy with a form of CaRhIn.", "No lower state came from starting with parallel or opposed spins."]}, "run_times": {"relaxation_and_ground_state": ["The learned potential PET-MAD, first guess at the structure, which DFT may not use (12 atoms): 16 s on 4 vCPUs (AMD EPYC).", "r²SCAN single point, 7 runs (12 atoms): from 16 s (144 k-points, light settings) to 48 s (144 k-points, spin-polarised, light settings) on 4 vCPUs (Intel Xeon), summing to 4.0 min.", "r²SCAN single point, 4 runs: from 7 s (12 atoms, 144 k-points, spin-polarised, light settings) to 43 s (24 atoms, 72 k-points, spin-polarised, light settings) on 16 vCPUs, summing to 86 s.", "r²SCAN relaxation (12 atoms, 160 k-points, 5 steps): 12 s on 16 vCPUs (Intel Xeon).", "r²SCAN single point with band energies (12 atoms, 192 k-points, bands at 198 k-points): 24 s on 16 vCPUs (Intel Xeon).", "Together these used 49 vCPU-minutes."]}}